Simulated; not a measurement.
{"formula": "ScV2O6", "space_group": "Cm", "property": "phonon spectrum", "method": {"name": "harmonic phonons by finite displacements in r²SCAN+U", "program": "The DFT code for the forces and phonopy 4.13 for the interpolation, with our own scripts for the force constants and sums", "known_error": "In our tests of r²SCAN on magnetic insulators, mostly with a U, the highest optical frequency at Γ, without any longitudinal shift, was typically 1% from the measured one and at worst 35% (17 crystals), and the entropy, which lacks the spins' part, up to 22% too low (4)."}, "notes": ["The force constants are from frozen waves at 6 distinct wavevectors, on a superlattice that is at least 6 Å across.", "The LO–TO splitting is from Born charges and ε∞ found by perturbation theory with PBEsol+U, on the crystal as relaxed in PBEsol+U, with a U of 2.4 eV on V, so the longitudinal modes and the highest frequency are less sure than the rest.", "The optical frequencies at Γ are without the shift of the longitudinal modes.", "The sums over the modes are given whether or not the crystal survives to each temperature, and leave out anharmonicity, thermal expansion and the spins' part.", "An instability between the calculated wavevectors could be missed, as could a weak one to a uniform strain.", "The Debye temperature is that of a Debye spectrum with the same mean frequency, and can lie far from the usual one, which rests on the sound waves.", "The dispersion's lines are in the reciprocal axes of the conventional cell, and run from Γ up to the wave that doubles the primitive cell. A point with * is interpolated, which is least sure for the lowest branches, and can make a real mode imaginary. At ζ = 0 the longitudinal modes have their shift for that direction. On a superlattice under 10 Å across, a low mode with * can be off by half or more, as one was in our test of HfVGe. Here the interpolation may well make the lowest modes too soft.", "Wavevectors q are in the reciprocal axes of the conventional cell.", "The remaining notes are on the crystal's structure and ground state.", "r²SCAN+U can choose the wrong magnetic order, or give one to a crystal that really has none.", "A U can give moments to a compound with one d electron that really has none, as it does the metal SrVO₃, and VO₂, whose ions really pair."], "caution": "Some of these results are doubtful; see the notes after them.", "structure": {"cell": {"a": 10.079, "b": 3.489, "c": 6.944, "beta": 100}, "sites": [["Sc", "2a", 0, 0, 0], ["V", "2a", 0.2389, 0, 0.6654], ["V", "2a", 0.7427, 0, 0.3028], ["O", "2a", 0.0962, 0, 0.7479], ["O", "2a", 0.1959, 0, 0.3747], ["O", "2a", 0.3692, 0, 0.8594], ["O", "2a", 0.6008, 0, 0.0918], ["O", "2a", 0.7718, 0, 0.5945], ["O", "2a", 0.8866, 0, 0.2184]], "relaxed_in": "r²SCAN+U (U = 1 eV on V)", "starting_structure": "a calculated one from the Alexandria database"}, "values": {"has_imaginary_modes": false, "highest_frequency_cm-1": 1044, "optical_frequencies_at_gamma_cm-1": [118, 129, 167, 184, 216, 223, 232, 261, 270, 275, 280, 352, 364, 423, 435, 439, 544, 564, 583, 642, 743, 794, 902, 976], "highest_longitudinal_frequency_at_gamma_cm-1": 1042, "frequencies_at_zone_boundary_cm-1": {"q = (0, 0, 1/2)": [56, 80, 100, 110, 139, 164, 172, 204, 220, 224, 254, 262, 276, 328, 361, 389, 415, 428, 440, 544, 583, 614, 676, 743, 822, 949, 977], "q = (1, 0, 1/2)": [62, 77, 86, 116, 140, 169, 170, 198, 205, 235, 255, 266, 288, 314, 337, 369, 409, 428, 439, 544, 583, 583, 655, 743, 865, 918, 1043], "q = (1, 0, 0)": [74, 101, 116, 120, 129, 160, 165, 207, 229, 232, 254, 275, 277, 296, 323, 369, 436, 440, 462, 545, 571, 583, 664, 743, 813, 970, 1019], "q = (1/2, 1/2, 0)": [92, 113, 128, 138, 164, 190, 204, 230, 235, 266, 301, 321, 335, 355, 368, 392, 410, 460, 468, 503, 542, 608, 733, 748, 838, 903, 944], "q = (1/2, 1/2, 1/2)": [93, 107, 115, 149, 163, 185, 216, 233, 254, 269, 287, 305, 334, 359, 369, 386, 417, 459, 466, 508, 536, 608, 733, 750, 838, 901, 945]}, "dispersion_cm-1": {"(ζ, 0, 0)": {"ζ = 0": [0, 0, 0, 121, 129, 167, 185, 216, 232, 257, 261, 275, 277, 281, 356, 398, 435, 436, 439, 544, 581, 583, 680, 743, 799, 975, 1002], "ζ = 1/2*": [47, 48, 74, 124, 146, 164, 176, 208, 232, 243, 256, 264, 278, 298, 344, 382, 426, 440, 458, 545, 576, 583, 671, 743, 807, 972, 1011], "ζ = 1": [74, 101, 116, 120, 129, 160, 165, 207, 229, 232, 254, 275, 277, 296, 323, 369, 436, 440, 462, 545, 571, 583, 664, 743, 813, 970, 1019]}, "(0, ζ, 0)": {"ζ = 0": [0, 0, 0, 118, 136, 184, 187, 216, 223, 238, 270, 272, 280, 318, 352, 364, 423, 435, 463, 544, 564, 642, 741, 780, 794, 902, 976], "ζ = 1/2*": [91, 117, 133, 144, 161, 179, 203, 222, 252, 270, 288, 327, 338, 355, 363, 390, 411, 460, 469, 499, 546, 608, 734, 747, 838, 901, 944], "ζ = 1": [74, 101, 116, 120, 129, 160, 165, 207, 229, 232, 254, 275, 277, 296, 323, 369, 436, 440, 462, 545, 571, 583, 664, 743, 813, 970, 1019]}, "(0, 0, ζ)": {"ζ = 0": [0, 0, 0, 120, 129, 167, 193, 221, 232, 233, 261, 275, 275, 299, 358, 380, 423, 435, 439, 544, 583, 608, 677, 743, 821, 946, 979], "ζ = 1/4*": [38, 50, 73, 123, 127, 170, 170, 219, 226, 237, 255, 261, 276, 317, 358, 385, 421, 430, 439, 544, 583, 611, 676, 743, 822, 948, 978], "ζ = 1/2": [56, 80, 100, 110, 139, 164, 172, 204, 220, 224, 254, 262, 276, 328, 361, 389, 415, 428, 440, 544, 583, 614, 676, 743, 822, 949, 977]}}, "density_of_states": {"bin_width_cm-1": 100, "percent_of_modes": [6, 18, 20, 15, 11, 8, 5, 6, 4, 6, 1]}, "mean_frequency_cm-1": 400, "mean_frequency_by_element_cm-1": {"Sc": 232, "V": 381, "O": 434}, "debye_temperature_of_the_mean_frequency_K": 766, "widest_gap_cm-1": 29, "branch_groups": [{"branches": 19, "range_cm-1": [0, 470], "kinetic_energy_percent": {"O": 61, "V": 24, "Sc": 15}}, {"branches": 5, "range_cm-1": [499, 780], "kinetic_energy_percent": {"O": 82, "V": 16}}, {"branches": 1, "range_cm-1": [794, 865], "kinetic_energy_percent": {"O": 82, "V": 17}}, {"branches": 2, "range_cm-1": [894, 1044], "kinetic_energy_percent": {"O": 78, "V": 21}}], "zero_point_energy_meV_per_atom": 74.3, "vibrational_free_energy_meV_per_atom": {"50 K": 74, "100 K": 73, "200 K": 64, "298 K": 49, "600 K": -33, "1000 K": -195}, "vibrational_entropy_J_per_K_mol_atoms": {"50 K": 1.1, "100 K": 4.4, "200 K": 11.8, "298 K": 18.3, "600 K": 32.8, "1000 K": 44.7}, "isochoric_heat_capacity_J_per_K_mol_atoms": {"50 K": 2.5, "100 K": 7.3, "200 K": 14.3, "298 K": 18.1, "600 K": 22.6, "1000 K": 24.0}, "isochoric_specific_heat_at_298_K_J_per_g_K": 0.672, "mean_on_site_force_constant_N_per_m": {"Sc": 184, "V": 615, "O": 241}, "rms_displacement_along_one_axis_at_298_K_Å": null, "rms_displacement_along_one_axis_at_0_K_Å": null, "rms_displacement_by_axis_at_298_K_Å": null}, "ground_state": {"method": "r²SCAN+U", "program": "dft", "energy_above_hull_meV_per_atom": 56, "magnetic_order": "ferromagnetic", "kind_of_order_is_decided_in_this_method": false}, "notes_on_the_results": {"notes": ["No mode is imaginary at the wavevectors that were calculated. Between them the interpolation dips to 18i cm⁻¹ in a few modes, which is probably its own error. Calculated directly at q = (1/4, 0, −1/8), where it gave 15i, the lowest mode is 26 cm⁻¹.", "The zone's boundary is listed only where a wave doubles the cell. The softest mode there has 43% of its kinetic energy on O, 36% on V and 21% on Sc, and moves the atoms mostly along a. O moves furthest.", "The displacements are unsettled and may be far off, and the sums at 50 to 200 K are less sure than the rest, since they rest on the longest waves, which the interpolation makes too soft.", "The forces are those of its calculated ferromagnetic order at 0 K.", "The remaining notes are on the crystal's structure and ground state.", "The magnetic order is undecided, since the lowest states are too close to rank with confidence."]}, "run_times": {"this_property": ["r²SCAN+U single point, 164 runs (spin-polarised): from 20 s (9 atoms, 480 k-points) to 9.3 min (72 atoms, 75 k-points) on 16 vCPUs (AMD EPYC), summing to 4.0 h.", "PBEsol+U single point, 5 runs (9 atoms, spin-polarised): from 10 s (80 k-points) to 19 s (384 k-points) on 4 vCPUs, summing to 63 s.", "PBEsol+U search for the lowest filling of the orbitals, 2 runs (9 atoms, 30 k-points, spin-polarised, light settings): 5 s each on 4 vCPUs (Intel Xeon 6975P-C).", "PBEsol+U relaxation (9 atoms, 162 k-points, spin-polarised, 11 steps): 34 s on 4 vCPUs (AMD EPYC 9R45).", "PBEsol+U single point with band energies, 2 runs (9 atoms, 384 k-points, spin-polarised): 19 s (bands at 15 k-points) and 65 s (bands at 264 k-points) on 4 vCPUs (Intel Xeon 6975P-C).", "PBEsol+U DFPT permittivity and Born charges with their ground state (9 atoms, 384 k-points, 384-point k-mesh for the field's response in a reduced basis, 960-point k-mesh for the sum of the electric susceptibility, spin-polarised): 6.1 min on 16 vCPUs (Intel Xeon).", "phonopy, phonon spectrum and thermal properties from given force constants (9 atoms): 4 s on 4 vCPUs (AMD EPYC).", "phonopy, phonon density of states from given force constants (9 atoms): 3 s on 4 vCPUs (AMD EPYC).", "phonopy, phonon dispersion from given force constants (9 atoms): 2 s on 4 vCPUs (AMD EPYC).", "Together these used 66 vCPU-hours."]}}